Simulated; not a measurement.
{"material": "amorphous SiO₂/largely crystalline HfO₂ with an oxide layer of 50% Be and 50% Nb, at 10.9×10¹⁴ cations/cm²", "family": "thinner and thicker dipole layers between amorphous silica and largely crystalline hafnia", "design": {"dopant": "Nb", "codopant": "Be", "share": 50, "cations": 12}, "added_cations_1e14_per_cm2": {"Be": 5.44, "Nb": 5.44}, "method": "Learned potentials made this structure. NEP89 quenched the two films, and PET-MAD relaxed them, and then, with every mass set to 25 u, melted the middle of the stack at 5000 K, held it at 3200 K for 4.5 ps, cooled it to 1400 K in 9 ps and then to 100 K, and relaxed it. r²SCAN at 500 eV (PAW, Γ point, dipole correction) then relaxed it for up to 12 steps, towards 0.12 eV/Å. Atoms tagged 0 stayed where the potentials put them, and those tagged 2 moved as one body. The undoped stacks' and crystalline oxides' values were calculated beforehand in the DFT code, with the same PAW files. A threshold shift is the vacuum step of a blank, which is the same stack with a layer of HfO₂, less this stack's. The blank's layer has as many cations as this one. What HSE06 adds to the blank is taken from a blank with eight. No cell was tested for whether bonds still join the silica to the hafnia.", "check_against_measurements": "At this dose the method failed its check. With La, Al and Y, mean shifts from the blank were 0.37 V off, where predicting no shift gives 0.29, though the three came out in the measured order. From the stack with no layer, which wasn't the check's zero, they were 0.20 V off. The measured values were interpolated or scaled from other doses, and the other elements and quantities are unchecked at this one. No measured shift was compared for Be. No measured shift was compared for Nb.", "limits": "There is no silicon channel, gate metal or fixed charge, and the layer was put at the interface by hand. The potentials have no explicit long-range electrostatics. PET-MAD's energies favour large dipoles more than r²SCAN's do, so it probably exaggerates differences between layers. The slab's free faces can set its gap. The melt's height is fixed by an assumed volume for each oxide, which the added thickness mostly repeats.", "note": "This is one small glass. Its step scatters from glass to glass by 0.6 to 1.2 V, depending on the layer, so only the mean of many is a prediction. A state's shares are as the DFT code divides it among the atoms, and another division would give other shares.", "zero_of_the_shifts": "The blank only adds HfO₂ to HfO₂, which should shift nothing, yet its vacuum step lies 0.41 ± 0.05 V from that of the stack with no layer, for an unknown cause. So the zero of these shifts is unsure by about that much, and those from the blank were mostly more negative than the measured ones. This layer's mean shift is negative from the blank and positive from the stack with no layer, so the calculation doesn't show which way it moves a threshold.", "threshold_shift_of_all_cells_V": {"mean": -0.128, "standard_error": 0.07, "cells": 126, "mean_from_the_stack_with_no_layer": 0.292}, "r2SCAN": {"vacuum_step_hafnia_less_silica_eV": -1.16, "slab_gap_eV": 3.386, "highest_filled_state_shares": {"O": 0.92, "Si": 0.0, "Hf": 0.02, "Nb": 0.04, "Be": 0.01}, "lowest_empty_state_shares": {"O": 0.32, "Si": 0.0, "Hf": 0.03, "Nb": 0.65, "Be": 0.01}, "threshold_shift_V": -0.249, "largest_force_left_eV_per_angstrom": 1.56, "dopants": {"Be": {"effective_coordination_number": 3.04, "oxygen_bond_angstrom": 1.586, "share_of_its_oxygens_on_Si": 0.27, "share_of_its_oxygens_on_Hf": 0.4}, "Nb": {"effective_coordination_number": 4.76, "oxygen_bond_angstrom": 1.933, "share_of_its_oxygens_on_Si": 0.22, "share_of_its_oxygens_on_Hf": 0.48}}, "Si_O_Si_bridges": 43, "oxygens_on_one_Si": 10, "O_O_bonds": 0}, "structure_from_the_learned_potentials": {"cell_angstrom": [10.5, 10.5, 30.0], "elements": "O O Si O O O O O O O Si O O O Si Si O O Si Si O O Si Si O O Si O Si Si O Si Si Si Si Si O Si Si O Si O Si O O O O O Si O O O O O O Si O O O O O O O Si O O Si O O O O O Hf O O Hf O O O O O Hf Hf Hf O Hf O O O O Hf O O O Hf O O Hf Hf O O O O O O O Hf O O O Hf Hf Hf O O O O O O O O Hf O O O Hf Hf Hf O Hf O Hf O O Hf O O O O Hf Hf Hf O O Nb O O Nb O O Be Nb O Nb O Be O O Nb O O O O O O O Be O Be O O O Be O O Be Nb", "tags": "010111010010110100001001011111000111000000000101000011110111110111111000211212212211112222212211112211211212211121122121221121121222211211221221111111111111111111111111111111111", "positions_angstrom": [[8.918, 8.432, 8.486], [3.128, 0.501, 12.358], [9.775, 1.052, 7.252], [7.995, 0.08, 10.691], [9.714, 8.39, 11.356], [5.629, 0.883, 11.423], [4.837, 8.443, 8.084], [1.219, 5.423, 11.933], [6.283, 1.078, 8.7], [0.777, 1.049, 6.665], [5.564, 8.335, 13.737], [5.702, 6.305, 5.655], [1.245, 10.252, 10.559], [5.017, 6.695, 10.103], [7.134, 6.383, 6.528], [2.72, 9.976, 11.219], [3.78, 4.45, 5.4], [2.109, 9.531, 5.54], [1.842, 8.138, 6.381], [5.511, 2.351, 8.054], [8.866, 1.242, 17.332], [2.535, 3.349, 7.354], [4.111, 5.93, 6.051], [8.551, 4.953, 10.39], [6.579, 3.515, 7.831], [2.716, 8.411, 11.697], [0.513, 1.096, 10.077], [3.591, 5.747, 12.144], [9.863, 7.805, 12.883], [8.861, 7.868, 10.027], [4.159, 5.885, 7.675], [8.142, 3.76, 7.553], [2.794, 3.078, 8.923], [8.551, 1.405, 11.571], [2.608, 4.593, 11.552], [10.32, 4.908, 12.583], [8.94, 2.442, 6.952], [2.239, 0.499, 6.238], [9.228, 8.556, 6.895], [8.087, 7.658, 6.126], [5.133, 6.892, 8.518], [8.111, 5.044, 6.528], [3.501, 2.99, 6.089], [4.367, 2.756, 9.123], [4.866, 2.257, 6.58], [9.405, 4.129, 11.522], [2.849, 6.98, 5.732], [7.101, 5.374, 11.012], [3.508, 9.333, 8.413], [3.264, 0.193, 7.519], [6.653, 6.576, 8.07], [2.259, 8.384, 7.95], [7.297, 7.942, 10.446], [10.3, 5.864, 15.464], [2.642, 3.248, 12.478], [6.152, 0.884, 12.986], [0.204, 7.961, 6.438], [2.648, 4.355, 9.962], [7.569, 2.402, 10.683], [5.909, 7.333, 12.519], [6.01, 9.874, 13.541], [6.982, 3.064, 15.717], [8.663, 4.085, 9.064], [6.729, 1.038, 10.241], [3.693, 9.879, 9.908], [9.328, 6.314, 9.973], [6.329, 6.809, 11.063], [1.694, 2.068, 9.54], [2.871, 5.973, 14.76], [9.102, 10.183, 6.643], [2.8, 1.732, 5.307], [9.939, 0.973, 8.872], [10.306, 7.957, 24.266], [5.023, 10.356, 21.012], [9.896, 9.958, 18.836], [6.806, 2.709, 24.269], [1.675, 2.538, 20.868], [1.559, 4.003, 24.64], [3.306, 1.234, 22.879], [3.27, 7.557, 19.148], [10.304, 9.209, 22.683], [3.306, 2.708, 24.267], [4.981, 1.028, 19.116], [10.201, 8.825, 20.522], [3.336, 10.309, 19.118], [0.083, 7.166, 16.823], [8.556, 1.564, 24.693], [3.306, 6.485, 22.881], [6.807, 6.484, 22.88], [8.554, 9.252, 24.641], [8.556, 5.372, 23.168], [8.568, 10.257, 21.061], [10.307, 6.487, 22.877], [1.555, 1.562, 24.691], [1.644, 1.116, 19.353], [2.069, 3.794, 16.809], [1.438, 7.805, 20.778], [10.39, 3.633, 20.568], [3.306, 7.958, 24.268], [5.055, 1.562, 24.692], [10.265, 7.084, 18.903], [1.581, 5.071, 21.077], [10.305, 1.235, 22.88], [1.653, 1.088, 17.248], [0.56, 4.512, 18.836], [5.056, 6.812, 24.693], [4.95, 6.406, 19.342], [6.805, 9.208, 22.684], [10.305, 3.959, 22.686], [4.595, 1.218, 17.019], [6.732, 8.982, 20.564], [8.537, 1.055, 19.445], [6.807, 7.957, 24.268], [1.437, 10.306, 20.93], [6.694, 7.589, 18.919], [5.052, 4.003, 24.641], [8.552, 4.004, 24.643], [3.252, 2.346, 18.894], [6.806, 1.235, 22.881], [5.174, 2.537, 20.522], [8.558, 6.812, 24.693], [5.056, 0.122, 23.168], [8.472, 7.73, 20.574], [10.074, 3.386, 16.374], [3.306, 3.958, 22.683], [3.384, 3.67, 20.562], [6.867, 3.72, 20.558], [1.554, 0.122, 23.165], [5.007, 5.078, 21.064], [5.056, 5.372, 23.168], [5.055, 9.252, 24.641], [8.554, 0.123, 23.168], [6.805, 3.957, 22.685], [4.364, 3.676, 15.828], [3.274, 8.953, 20.602], [1.554, 9.253, 24.639], [10.148, 1.562, 11.412], [8.669, 5.106, 20.745], [3.306, 9.207, 22.684], [10.306, 2.708, 24.269], [1.676, 6.258, 19.408], [1.555, 5.373, 23.168], [1.554, 6.812, 24.693], [10.09, 9.002, 16.316], [8.223, 3.028, 17.064], [7.129, 2.535, 18.719], [6.611, 5.175, 19.189], [8.188, 6.341, 19.031], [5.165, 1.915, 13.828], [8.582, 4.692, 17.948], [1.702, 3.053, 13.712], [3.008, 2.059, 16.493], [7.719, 9.802, 16.568], [2.688, 7.166, 13.104], [7.767, 1.309, 13.02], [5.534, 2.873, 15.142], [5.063, 7.829, 20.85], [2.504, 2.008, 14.577], [3.391, 5.336, 16.419], [9.449, 6.215, 12.931], [8.866, 8.547, 13.915], [1.902, 6.435, 17.276], [6.752, 10.445, 19.144], [8.522, 2.544, 20.887], [0.313, 3.878, 13.802], [3.375, 5.014, 19.066], [9.389, 10.152, 17.219], [0.904, 7.799, 13.466], [0.646, 3.814, 17.471], [4.758, 6.233, 17.188], [10.34, 2.062, 19.247], [6.349, 7.777, 15.032], [10.364, 4.399, 15.252], [3.965, 8.238, 13.993], [8.453, 7.071, 17.073], [3.472, 1.711, 13.25], [8.046, 8.339, 15.682]]}, "structure_after_r2SCAN": {"cell_angstrom": [10.5, 10.5, 30.0], "elements": "O O Si O O O O O O O Si O O O Si Si O O Si Si O O Si Si O O Si O Si Si O Si Si Si Si Si O Si Si O Si O Si O O O O O Si O O O O O O Si O O O O O O O Si O O Si O O O O O Hf O O Hf O O O O O Hf Hf Hf O Hf O O O O Hf O O O Hf O O Hf Hf O O O O O O O Hf O O O Hf Hf Hf O O O O O O O O Hf O O O Hf Hf Hf O Hf O Hf O O Hf O O O O Hf Hf Hf O O Nb O O Nb O O Be Nb O Nb O Be O O Nb O O O O O O O Be O Be O O O Be O O Be Nb", "tags": "010111010010110100001001011111000111000000000101000011110111110111111000211212212211112222212211112211211212211121122121221121121222211211221221111111111111111111111111111111111", "positions_angstrom": [[8.918, 8.432, 8.486], [3.084, 0.373, 12.379], [9.775, 1.052, 7.252], [7.955, 0.045, 10.676], [9.776, 8.417, 11.278], [5.578, 0.915, 11.379], [4.837, 8.443, 8.084], [1.19, 5.54, 11.866], [6.283, 1.078, 8.7], [0.777, 1.049, 6.665], [5.543, 8.209, 13.722], [5.702, 6.305, 5.655], [1.236, 10.236, 10.534], [5.028, 6.69, 10.097], [7.134, 6.383, 6.528], [2.688, 9.898, 11.199], [3.78, 4.45, 5.4], [2.109, 9.531, 5.54], [1.842, 8.138, 6.381], [5.511, 2.351, 8.054], [8.872, 1.14, 17.118], [2.535, 3.349, 7.354], [4.111, 5.93, 6.051], [8.556, 4.961, 10.372], [6.579, 3.515, 7.831], [2.682, 8.331, 11.648], [0.509, 1.091, 10.082], [3.561, 5.722, 12.087], [9.864, 7.868, 12.82], [8.863, 7.87, 10.017], [4.159, 5.885, 7.675], [8.142, 3.76, 7.553], [2.794, 3.078, 8.923], [8.526, 1.338, 11.581], [2.537, 4.625, 11.469], [10.304, 4.992, 12.53], [8.94, 2.442, 6.952], [2.239, 0.499, 6.238], [9.228, 8.556, 6.895], [8.087, 7.658, 6.126], [5.133, 6.892, 8.518], [8.111, 5.044, 6.528], [3.501, 2.99, 6.089], [4.367, 2.756, 9.123], [4.866, 2.257, 6.58], [9.437, 4.152, 11.485], [2.849, 6.98, 5.732], [7.102, 5.335, 10.986], [3.508, 9.333, 8.413], [3.264, 0.193, 7.519], [6.653, 6.576, 8.07], [2.259, 8.384, 7.95], [7.313, 7.914, 10.494], [10.044, 5.921, 15.408], [2.444, 3.279, 12.336], [6.084, 0.784, 12.94], [0.204, 7.961, 6.438], [2.604, 4.402, 9.879], [7.586, 2.378, 10.698], [5.883, 7.166, 12.543], [5.888, 9.737, 13.324], [6.825, 2.959, 15.54], [8.663, 4.085, 9.064], [6.718, 1.042, 10.237], [3.684, 9.858, 9.911], [9.323, 6.318, 9.943], [6.333, 6.766, 11.066], [1.696, 2.067, 9.554], [2.714, 5.79, 14.649], [9.102, 10.183, 6.643], [2.8, 1.732, 5.307], [9.939, 0.973, 8.872], [10.141, 7.765, 24.054], [4.852, 10.201, 20.77], [10.12, 10.016, 18.739], [6.64, 2.517, 24.057], [1.504, 2.373, 20.68], [1.394, 3.81, 24.428], [3.141, 1.042, 22.667], [3.108, 7.419, 18.962], [10.139, 9.016, 22.471], [3.141, 2.516, 24.055], [4.754, 0.832, 18.895], [10.086, 8.684, 20.328], [3.095, 10.162, 18.936], [-0.033, 7.277, 16.642], [8.391, 1.371, 24.481], [3.141, 6.293, 22.669], [6.642, 6.292, 22.668], [8.389, 9.06, 24.429], [8.391, 5.18, 22.956], [8.43, 10.094, 20.794], [10.142, 6.294, 22.665], [1.39, 1.369, 24.479], [1.386, 0.935, 19.234], [1.847, 3.656, 16.704], [1.293, 7.641, 20.638], [10.192, 3.55, 20.377], [3.141, 7.766, 24.056], [4.89, 1.37, 24.48], [10.188, 7.114, 18.702], [1.433, 4.908, 20.858], [10.14, 1.043, 22.668], [1.244, 0.87, 17.015], [0.287, 4.508, 18.652], [4.891, 6.62, 24.481], [4.784, 6.266, 19.159], [6.64, 9.015, 22.472], [10.14, 3.767, 22.474], [4.307, 0.994, 16.808], [6.571, 8.853, 20.322], [8.418, 0.937, 19.186], [6.642, 7.765, 24.056], [1.306, 10.14, 20.81], [6.429, 7.527, 18.667], [4.886, 3.81, 24.429], [8.387, 3.812, 24.431], [2.994, 2.173, 18.623], [6.641, 1.043, 22.669], [5.008, 2.407, 20.17], [8.393, 6.619, 24.481], [4.891, -0.071, 22.956], [8.301, 7.61, 20.28], [9.919, 3.375, 16.185], [3.14, 3.766, 22.471], [3.195, 3.508, 20.323], [6.736, 3.605, 20.342], [1.389, -0.07, 22.953], [4.812, 4.894, 20.84], [4.89, 5.18, 22.956], [4.89, 9.06, 24.429], [8.389, -0.069, 22.956], [6.64, 3.765, 22.473], [4.161, 3.468, 15.813], [3.113, 8.789, 20.417], [1.389, 9.06, 24.427], [10.123, 1.516, 11.429], [8.512, 4.921, 20.58], [3.141, 9.014, 22.472], [10.141, 2.516, 24.057], [1.497, 6.148, 19.215], [1.39, 5.18, 22.956], [1.389, 6.62, 24.481], [10.017, 9.192, 16.175], [8.098, 2.958, 16.836], [7.107, 2.505, 18.471], [6.488, 5.121, 19.036], [7.993, 6.338, 18.672], [5.038, 1.731, 13.828], [8.328, 4.754, 17.567], [1.606, 3.033, 13.582], [2.743, 1.913, 16.424], [7.247, 10.176, 15.861], [2.65, 7.108, 13.078], [7.699, 1.213, 13.014], [5.348, 2.71, 15.111], [4.912, 7.678, 20.672], [2.342, 1.932, 14.475], [3.205, 5.187, 16.329], [9.409, 6.289, 12.851], [8.852, 8.714, 13.744], [1.717, 6.357, 17.086], [6.595, 10.37, 18.907], [8.335, 2.35, 20.68], [0.282, 3.976, 13.753], [3.186, 4.861, 18.816], [10.138, 10.539, 17.057], [0.875, 7.818, 13.475], [0.431, 3.751, 17.337], [4.605, 6.087, 17.01], [10.177, 2.066, 19.013], [6.424, 7.79, 14.994], [10.209, 4.471, 15.144], [3.945, 8.093, 14.032], [8.344, 7.371, 17.015], [3.436, 1.443, 13.369], [7.995, 8.727, 15.497]]}, "run_times": ["melt and quench of 2 cells with the learned potential PET-MAD, 64 runs (177 atoms): 2,100 to 5,420 s each on 4 vCPUs (AMD EPYC, Intel Xeon).", "r²SCAN relaxation, 127 runs (177 atoms): 115 to 738 s each on 16 vCPUs (AMD EPYC, Intel Xeon).", "HSE06 single point, 4 runs (177 atoms): 435 to 541 s each on 16 vCPUs (AMD EPYC)."]}